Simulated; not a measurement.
{"formula": "TaTeBr9", "space_group": "P2_1/m", "property": "refractive index and optical absorption", "method": {"name": "r²SCAN+rVV10 by independent particles, moved to HSE06's gap, without excitons, local fields, phonons or spin–orbit coupling", "program": "dft", "known_error": "In our tests on three crystals of molecules or rare-gas atoms the refractive index was 6 to 9% too high, partly because their relaxed cells are denser than the measured ones."}, "notes": ["If p, d or f levels of Te form a band edge, spin–orbit coupling mixes them, which can brighten a weak or forbidden transition, though not one that parity forbids.", "The onsets rest on HSE06's gap, which is too narrow in such crystals, and leave out excitons, which lower a real edge and so take back much of that error, or reverse it. In our two tests, that gap lay 0.3 and 0.4 eV above the measured edge of absorption.", "Coordinates of k are in the reciprocal axes of the conventional cell.", "The remaining notes are on the crystal's structure and ground state.", "In a crystal of molecules, the gap in r²SCAN+rVV10 was typically 35 to 45% narrower than by G₀W₀ in our tests."], "caution": "Some of these results are doubtful; see the notes after them.", "values": {"refractive_index_at_long_wavelengths": 2.29, "electronic_permittivity": 5.23, "refractive_index_at_589_nm": 2.5, "refractive_index_at_589_nm_by_polarisation": {"at 5° from a": 2.46, "along b": 2.48, "nearly perpendicular to the ab plane": 2.55}, "birefringence_at_long_wavelengths": 0.047, "birefringence_at_589_nm": 0.091, "abbe_number": 6.5, "onset_of_direct_absorption_at_1_per_μm_eV": 2.89, "onset_above_band_gap_eV": 0.13, "onset_of_direct_absorption_at_10_per_μm_eV": 3.02, "direct_absorption_at_589_nm_per_μm": 0, "efficiency_of_an_ideal_solar_cell_0.5_μm_thick_by_direct_absorption_percent": 5.9}, "structure": {"cell": {"a": 6.578, "b": 11.352, "c": 9.908, "beta": 103.42}, "sites": [["Ta", "2e", 0.1385, 0.25, 0.138], ["Te", "2e", 0.2603, 0.25, 0.5409], ["Br", "2e", 0.5026, 0.25, 0.3155], ["Br", "2e", 0.7797, 0.25, 0.0008], ["Br", "2e", 0.9627, 0.25, 0.6617], ["Br", "4f", 0.0347, 0.0947, 0.3066], ["Br", "4f", 0.2582, 0.0905, 0.0113], ["Br", "4f", 0.4655, 0.0833, 0.6766]], "relaxed_in": "r²SCAN+rVV10", "starting_structure": "a calculated one from the Materials Project"}, "ground_state": {"method": "r²SCAN+rVV10", "program": "dft", "energy_above_hull_meV_per_atom": 5, "magnetic_order": "none"}, "notes_on_the_results": {"notes": ["Every transition is moved up by 0.58 eV, which makes the least direct gap 2.82 eV, as in HSE06. The band gap in HSE06 is 2.76 eV, and without phonons nothing is absorbed between the two.", "The transition across r²SCAN+rVV10's least direct gap, at a point near k = (0.5, 0.22, 0), is weak: its Kane energy 2|p|²/m is 0.05 eV, as a mean over polarisations. The first transition at that point whose mean Kane energy is 1 eV or more lies 0.99 eV higher.", "The polarisations' onsets lie close together: their spread, from where one reaches 1 per μm to where all do, is 0.05 eV.", "Up to 10 eV, the mean ε₂, smoothed by 0.1 eV, has peaks of 12 at 3.9 eV, 3.0 at 6.4 eV and 4.5 at 8.1 eV.", "Sunlight (AM1.5G) offers 3.4 mA/cm² above the band gap of 2.76 eV, of which a film 500 nm thick on a mirror, with no reflection at its front, absorbs 2.6 by direct transitions. With only the radiative loss of a perfect absorber with that gap, a film's efficiency would be 5.9%.", "Spin–orbit coupling, which is left out, narrows the least direct gap by 0.11 eV, and may move the onsets by as much. The Abbe number would be lower, with the edge so near to blue light."]}, "run_times": {"this_property": ["HSE06 single point with band energies (22 atoms, 12 k-points, bands at 9 k-points): 33 s on 32 vCPUs (AMD EPYC).", "r²SCAN+rVV10 single point with independent-particle optics (22 atoms, 36 k-points, 226 bands, k·p interpolation between the k-points): 47 s on 16 vCPUs (AMD EPYC).", "r²SCAN+rVV10 single point with independent-particle optics (22 atoms, 36 k-points, 1 k-point for the optics, 53 empty bands): 26 s on 16 vCPUs (AMD EPYC).", "Together these used 37 vCPU-minutes."]}}